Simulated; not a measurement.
{"step": "SiH4* → SiH3* + H*", "covered_by": "Si*, 8 in the cell, or 7.8 a nm²", "face": "Ir(111)", "about": "Part of a network of reactions for the thermal atomic layer deposition of Ir on itself. The slab was cut from the crystal at rev-vdW-DF2's lattice (a = 3.859 Å), and is 11.1 Å thick, with its lowest 67% of atoms held. In rev-vdW-DF2's tests of this slab with Cl, CO and an adatom, a finer k-mesh than the energies' moved an energy of adsorption by up to 0.02 eV (1.0%), a wider cell (where the site was the same) by 0.05 eV (2.3%), and more held layers by 0.06 eV (2.9%), where the percentages are of those energies' mean size.", "method": "Plane-wave PAW DFT in our DFT code. rev-vdW-DF2 made the structures and vibrations, from starts that learned potentials proposed, and r²SCAN+rVV10, optB88-vdW and RPBE are single points on those structures. optB88-vdW is close kin to rev-vdW-DF2, so their agreement shows little. RPBE has no dispersion, so it binds large fragments too weakly, to the slab and to each other. A star marks what is adsorbed. Energies are electronic, with no zero-point energy unless they say so. PET-MAD ran with D3 dispersion. The slab is Ir96, with its lowest 64 atoms held, in a cell of 1.03 nm² by 32.5 Å, with a dipole correction. Its k-mesh is 2×2 shifted for structures and 3×3 shifted for energies, which are extrapolated from a Gaussian smearing of 0.2 eV. Each energy had a search for lower electronic states. rev-vdW-DF2's also tested for a magnet, and the other methods have spin only where it found one. In a bond or a structure the slab's atoms are marked (s) and the layer's (l), and z is from the slab's highest atom under the layer alone. Atoms count as bonded within 1.22 times the sum of their covalent radii plus 0.1 Å, and hollows of different stacking aren't told apart. Wavenumbers are with the slab held still, so by the reduced mass the stretch of a bond to one of its atoms is too low, by up to about half where that atom is much the lighter. The layer is held still too, so the stretch of a heavy atom's bond to one of its light atoms can be several times too low. The layer serves as the surface. Its atoms stay near their places in the lowest arrangement found in which all touch the slab, and none of the slab's moves by over about 1.8 Å. Each energy is taken against that layer alone. Whatever the equation names is added to the whole layer. Whether such a layer would form, or last at a process's temperature, isn't tested here. Each reactant and product is at its lowest found, in a cell of its own with the whole layer. But SiH4* was sought by landing the free molecule, so a lower form may lie behind a barrier. A path may pass through such a form, and the values still count from the given one.", "the_layer_alone_in_rev-vdW-DF2": {"copies_by_their_bonds": {"Si to 3 Ir": 8}, "contacts_of_bonding_length_between_copies": {"Si–Si": 8}}, "search": "The learned potential PET-MAD began 18 scans and 40 guesses with the bonds half made, and refined the lowest. DFT tried 2 of its lowest paths, and a lower one may exist. Moves between sites are taken to be faster than the step.", "known_errors": ["Against 15 barriers of small molecules on Ru, Rh, Ir and NiAl, derived from measurements (three are those of functionals that match molecular beams, one of them RPBE), the mean absolute error was 0.41 eV (46% of the mean size) in rev-vdW-DF2, 0.50 (55%) in r²SCAN+rVV10, 0.35 (39%) in optB88-vdW and 0.16 (18%) in RPBE. On average rev-vdW-DF2 put the 7 from the gas 0.56 eV (77%) too low, the 5 splittings on the surface 0.29 eV (31%) too low and the 3 recombinations 0.28 eV (22%) too high. In rev-vdW-DF2, 29 differences between them of over 0.2 eV (0.87 on average) were 58% off, and 86% had the right sign. So rev-vdW-DF2 missed our pass mark (0.2 eV and 25%, with differences under 50% off and 85% right in sign). RPBE met it. Trends between faces are barely tested. No measured case had a halogen, a precursor or a large ligand, or was on Mo or a silicide.", "That check is of clean faces. Among spectators only two values were checked, water's binding among O on Ru and CO's barrier to burning among O on Rh (with 0.44 of a layer, against the measured 0.5), and the mean absolute error was 0.18 eV (20% of the mean size) in rev-vdW-DF2, 0.33 (37%) in r²SCAN+rVV10, 0.18 (21%) in optB88-vdW and 0.27 (30%) in RPBE. These are too few for a pass.", "A lower arrangement may exist. A fragment that is no step's reactant has seldom had such a start.", "Of 161 random states and tops on covered faces, a search twice as long from another seed found one lower by over 0.1 eV for 29 (18%), by 1.12 eV at most, and only a higher one for 25. It found one for 1 of the 2 that had none.", "In 14 random cases with no spin in the narrower cells, VASP's r²SCAN+rVV10 gave the saddles' heights over their two ends within 0.008 eV of this program's on average (1.0% of their mean size), and 0.04 eV at worst."], "outcome": "The top is a saddle that was converged on DFT's forces, with a negative curvature along its mode. DFT relaxations from its two sides gave the structures before and after it. Those could stop at 0.05 eV/Å, so either may be a shelf and no true minimum.", "top_above_the_reactants_eV": {"covered": {"rev-vdW-DF2": 0.39, "r²SCAN+rVV10": 0.29, "optB88-vdW": 0.46, "RPBE": 0.39, "range": "0.17 eV, 44% of their mean size (0.17 eV without RPBE)"}}, "top_above_the_free_molecule_eV": {"covered": {"rev-vdW-DF2": 0.17, "r²SCAN+rVV10": 0.05, "optB88-vdW": 0.19, "RPBE": 0.53, "range": "0.48 eV, 204% of their mean size (0.14 eV without RPBE)", "signs": "agree"}}, "top_above_the_products_eV": {"covered": {"rev-vdW-DF2": 1.37, "r²SCAN+rVV10": 1.6, "optB88-vdW": 1.39, "RPBE": 1.36, "range": "0.24 eV, 17% of their mean size (0.23 eV without RPBE)"}}, "reaction_energy_eV": {"covered": {"rev-vdW-DF2": -0.98, "r²SCAN+rVV10": -1.31, "optB88-vdW": -0.93, "RPBE": -0.97, "range": "0.38 eV, 36% of their mean size (0.38 eV without RPBE)", "signs": "agree"}}, "rates": {"about": "By transition-state theory, at kT/h over the highest in free energy of the top and the two sides, with no tunnelling, diffusion or count of equivalent paths. Where two fragments meet, a constant is per site, and is to be multiplied by both coverages. The adsorbate's atoms vibrate harmonically on a rigid slab, with imaginary modes and those under 50 cm⁻¹ raised to that, which understates the entropy of what is loosely bound. They leave out the layer's own vibrations and the entropy of its arrangements.", "°C": [200, 300, 400], "forward": {"rev-vdW-DF2_zero_point_change_to_the_top_eV": -0.07, "rev-vdW-DF2_prefactor_over_the_top_at_300_°C_per_s": "3.3e+11", "log10_rate_constant_per_s": {"rev-vdW-DF2": [8.1, 8.7, 9.1], "r²SCAN+rVV10": [9.2, 9.6, 9.9], "optB88-vdW": [7.3, 8.1, 8.6], "RPBE": [8.1, 8.7, 9.1], "range": [1.9, 1.5, 1.3], "range_without_RPBE": [1.9, 1.5, 1.3]}}, "backward": {"rev-vdW-DF2_zero_point_change_to_the_top_eV": -0.07, "rev-vdW-DF2_prefactor_over_the_top_at_300_°C_per_s": "4.8e+12", "log10_rate_constant_per_s": {"rev-vdW-DF2": [-1.3, 1.2, 2.9], "r²SCAN+rVV10": [-3.7, -0.8, 1.2], "optB88-vdW": [-1.5, 1.0, 2.8], "RPBE": [-1.2, 1.3, 3.0], "range": [2.5, 2.1, 1.8], "range_without_RPBE": [2.4, 2.0, 1.7]}}, "from_the_gas": {"about": "Of an ideal gas that is trapped at every collision, and then either leaves or takes this step, on 15 sites a nm².", "collisions_per_site_and_s_at_10_Pa": [14000.0, 13000.0, 12000.0], "log10_chance_per_collision": {"rev-vdW-DF2": [-3.7, -3.3, -3.0], "r²SCAN+rVV10": [-2.4, -2.2, -2.1], "optB88-vdW": [-3.9, -3.5, -3.2], "RPBE": [-7.6, -6.5, -5.7], "range": [5.2, 4.3, 3.6], "range_without_RPBE": [1.5, 1.3, 1.1]}}}, "in_rev-vdW-DF2": {"apart": {"SiH4*": "no bond to the slab", "H*": "H to 1 Si", "SiH3*": "Si to 1 Si"}, "along_the_path": {"before": {"eV_against_the_top_on_the_structures_mesh": -0.39, "parting_Si1–H3_Å": 1.49, "bonded": "no bond to the slab"}, "top": {"eV_against_the_top_on_the_structures_mesh": 0.0, "parting_Si1–H3_Å": 1.65, "bonded": "Si to 1 Si; H to 1 Si"}, "after": {"eV_against_the_top_on_the_structures_mesh": -1.35, "parting_Si1–H3_Å": 3.36, "bonded": "Si to 1 Si; H to 1 Si"}}, "at_the_top": {"bonds_to_the_slab_Å": {"Si1–Si(l)": [2.82], "H3–Si(l)": [1.8]}, "own_bonds_Å": {"Si1–H2": 1.49, "Si1–H3": 1.65, "Si1–H4": 1.5, "Si1–H5": 1.49}, "bader_charge_e": -0.09, "bader_charges_e": {"Si1": 2.37, "H2": -0.64, "H3": -0.55, "H4": -0.63, "H5": -0.64}, "work_function_eV": {"the_layer_alone": 5.23, "with_it": 4.96}, "wavenumbers_cm-1": "257i 42 95 114 332 367 614 733 822 873 940 1232 2087 2136 2171", "structure_Å": "Si1 0.00 0.00 4.33; H2 -0.49 1.29 4.90; H3 -1.01 -0.74 3.25; H4 -0.28 -1.08 5.34; H5 1.47 -0.02 4.09; Si(l) -0.14 1.15 1.77; Si(l) -1.77 -1.40 1.76"}}, "notes": ["SiH4* is taken as it lands from the gas, with no full bond from its Si to the slab. A form with one may be much lower, and may be the one in which it lands on another face.", "In RPBE the reactant lies above the free molecule at this structure, so barriers and rates from that state mean little there."], "doubts": ["Some of these results are doubtful; see the notes after them."], "notes_on_the_results": {"doubts": ["In rev-vdW-DF2 3 of 4 starts of SiH3* on the clean face didn't stay as they were. The lowest of those became SiH* + 2 H*, 1.92 eV below the given state, which may be short-lived."]}, "run_times": ["a search for a fragment's layers with the learned potential PET-MAD (114 atoms): 1,962 s on 16 vCPUs (AMD EPYC).", "anneals by molecular dynamics, and relaxations with a learned potential, and not DFT (104 atoms): 110 s on one shared H100.", "relaxations with a learned potential, and not DFT (104 atoms): 1 s on one shared H100.", "rev-vdW-DF2 relaxation of a slab in our DFT code, 4 runs (104 atoms): 64 to 109 s each on 16 vCPUs (AMD EPYC).", "rev-vdW-DF2 single point on a slab in our DFT code, with a search for lower electronic states, 4 runs (104 to 109 atoms): 59 to 1,582 s each on 16 vCPUs (AMD EPYC, Intel Xeon).", "a search for a fragment's poses with the learned potential PET-MAD (109 atoms): 250 s on 16 vCPUs (AMD EPYC).", "a search for a step's saddles with the learned potential PET-MAD (109 atoms): 2,828 s on 16 vCPUs (Intel Xeon).", "rev-vdW-DF2 search for a saddle and its ends in our DFT code, with the learned potential PET-MAD choosing the steps (109 atoms): 1,094 s on 16 vCPUs (AMD EPYC).", "r²SCAN+rVV10 single point on a slab in our DFT code, with a search for lower electronic states, 2 runs (104 to 109 atoms): 369 to 380 s each on 16 vCPUs (AMD EPYC).", "optB88-vdW single point on a slab in our DFT code, with a search for lower electronic states, 2 runs (104 to 109 atoms): 109 to 145 s each on 16 vCPUs (AMD EPYC, Intel Xeon).", "RPBE single point on a slab in our DFT code, with a search for lower electronic states, 2 runs (104 to 109 atoms): 140 to 205 s each on 16 vCPUs (Intel Xeon).", "rev-vdW-DF2 force constants of an adsorbate by finite differences in our DFT code (109 atoms): 1,428 s on 16 vCPUs (Intel Xeon)."]}